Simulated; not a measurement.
{"formula": "YFeIn", "space_group": "C2/m", "property": "relaxed structure and formation energy", "method": {"name": "r²SCAN", "program": "dft", "known_error": "On magnetic metals in our tests, it missed measured formation enthalpies by 0.08 eV per atom and volumes by 2% on average. Its competing phases and elements may have used any of our builds. Put on one zero, their energies agreed within 0.13 meV per atom in nine of ten, but about one magnetic run in fifty ended in another state."}, "notes": ["A learned potential took the relaxation's first steps, and DFT finished it. No distortion of lower symmetry was looked for, except any that an order of spins or orbitals brings, so the crystal may be unstable against one.", "The hull is built from a list of measured and predicted phases of these elements, in the same method. Most of those were relaxed by a learned potential and then loosely by DFT, which in a few left the potential's cell as it was.", "In our tests the cohesive energies of 22 transition metals missed by 0.4 eV per atom on average, and a compound carries its elements' errors in proportion.", "The states at the Fermi level are averaged over about 0.1 eV.", "The formation energy is relative to hcp Y (ferromagnetic in r²SCAN, unlike the real metal; the moments lower that metal by about 40 meV per Y atom), ferromagnetic bcc Fe and tetragonal In.", "Our list of phases has no other structure of this formula, so none was compared.", "r²SCAN puts the magnetic metals Cr, Fe and Co too low in energy beside many of their compounds, so one that has been made can seem unstable, most of all where that element is among its competing phases. In our tests, the formation energies of CoSb, Co₂P, Zr₂Co, HfCo₂, FeGe, FeSi and Cr₃Si lay about 0.1 to 0.2 eV per atom above measured ones, but those of Pt's alloys with Cr or Fe (CrPt₃, FePt, FePt₃ and Fe₃Pt) lay about as far below.", "r²SCAN can give a metal moments that are too large, or that the real one lacks, and can choose the wrong order."], "structure": {"cell": {"a": 13.311, "b": 3.754, "c": 5.325, "beta": 100.41}, "sites": [["Y", "4i", 0.1279, 0, 0.3158], ["Fe", "4i", 0.227, 0, 0.8689], ["In", "4i", 0.4215, 0, 0.1993]], "relaxed_in": "r²SCAN", "before_relaxation": {"source": "a calculated one from the Alexandria database", "space_group": "C2/m", "cell": {"a": 13.025, "b": 3.889, "c": 5.203, "beta": 102.77}, "sites": [["Y", "4i", 0.1359, 0, 0.3235], ["Fe", "4i", 0.2268, 0, 0.8946], ["In", "4i", 0.4239, 0, 0.211]]}}, "values": {"formation_energy_eV_per_atom": -0.179, "energy_above_hull_meV_per_atom": 235, "cohesive_energy_eV_per_atom": 3.91, "band_gap_eV": 0.0, "states_at_fermi_level_per_eV_per_atom": 0.5, "unenhanced_sommerfeld_coefficient_mJ_per_K2_per_mol_of_atoms": 1.17, "density_g_per_cm3": 6.59, "volume_Å3_per_atom": 21.81, "magnetic_order": "antiferromagnetic", "kind_of_order_is_decided_in_this_method": true, "net_moment_μB_per_formula_unit": 0.0, "dimensions_of_bonding": 3, "is_polar": false, "nearest_neighbours_Å": {"Fe–Fe": 2.35, "Fe–In": 2.7, "Y–Fe": 2.92}, "neighbours": {"Y": "4 Fe (1 at 2.92, 2 at 2.99 and 1 at 3.00 Å), 6 In (4 at 3.29 and 2 at 3.35 Å) and 2 Y at 3.75 Å", "Fe": "2 Fe at 2.35 Å (106° apart), 3 In (2 at 2.70 and 1 at 2.85 Å) and 4 Y (1 at 2.92, 2 at 2.99 and 1 at 3.00 Å)", "In": "3 Fe (2 at 2.70 and 1 at 2.85 Å), 2 In at 3.24 and 3.49 Å and 6 Y (4 at 3.29 and 2 at 3.35 Å)"}, "lowest_mixture_of_other_formulas": [{"formula": "YIn", "space_group": "Cmcm", "share_of_atoms": 0.667, "formation_energy_eV_per_atom": -0.621, "structure_is_by_analogy": true}, {"formula": "Fe", "share_of_atoms": 0.333}], "energy_above_that_mixture_meV_per_atom": 235}, "notes_on_the_results": {"notes": ["The YIn in the mixture lies 17 meV per atom below a measured form, which is in space group Pm-3m (COD 1539397)."]}, "run_times": {"relaxation_and_ground_state": ["The learned potential PET-OMat, first guess at the structure, which DFT may not use (6 atoms): 9 s on 4 vCPUs (AMD EPYC).", "r²SCAN single point, 5 runs (6 atoms): from 13 s (360 k-points, light settings) to 55 s (360 k-points, spin-polarised, light settings) on 4 vCPUs (Intel Xeon), summing to 2.4 min.", "r²SCAN single point, 18 runs (spin-polarised): from 10 s (12 atoms, 180 k-points, light settings) to 57 s (12 atoms, 192 k-points, light settings) on 16 vCPUs (Intel Xeon), summing to 7.2 min.", "r²SCAN relaxation, 7 runs: from 12 s (6 atoms, 360 k-points, 8 steps) to 57 s (12 atoms, 378 k-points, spin-polarised, 5 steps) on 16 vCPUs (Intel Xeon), summing to 4.6 min.", "r²SCAN single point with band energies (12 atoms, 378 k-points, bands at 232 k-points, spin-polarised): 65 s on 16 vCPUs (Intel Xeon).", "Together these used 3.6 vCPU-hours."]}}